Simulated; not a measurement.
{"formula": "Ba3P2", "space_group": "Ia-3", "property": "refractive index and optical absorption", "method": {"name": "r²SCAN+rVV10 by independent particles, moved to HSE06's gap, without excitons, local fields, phonons or spin–orbit coupling", "program": "dft", "known_error": "In our tests on 54 crystals with direct gaps over 1.2 eV, it missed the refractive index measured below the gap by 3% on average, while Abbe numbers were about a quarter too high, and absorption near the edge was often only half the measured."}, "notes": ["The onsets share the error of HSE06's gap. In our tests on 150 semiconductors to which it gave 1 to 4 eV, HSE06 missed the measured gap by 0.3 eV on average, and was up to about 1 eV too narrow in ionic ones.", "The remaining notes are on the crystal's structure and ground state.", "The gap in r²SCAN+rVV10 is typically 20 to 30% too narrow, by our tests."], "caution": "Some of these results are doubtful; see the notes after them.", "structure": {"cell": {"a": 14.978}, "sites": [["Ba", "48e", 0.0951, 0.1402, 0.6324], ["P", "8a", 0, 0, 0], ["P", "24d", 0.2913, 0, 0.25]], "relaxed_in": "r²SCAN+rVV10", "starting_structure": "a guess, made by putting other elements into another crystal's structure, and relaxing or resizing it with learned potentials"}, "values": {"refractive_index_at_long_wavelengths": 2.49, "electronic_permittivity": 6.22, "refractive_index_at_589_nm": 3.11, "abbe_number": null, "onset_of_direct_absorption_at_1_per_μm_eV": 2.2, "onset_above_band_gap_eV": 0.56, "onset_of_direct_absorption_at_10_per_μm_eV": 2.33, "direct_absorption_at_589_nm_per_μm": 0.22, "efficiency_of_an_ideal_solar_cell_0.5_μm_thick_by_direct_absorption_percent": 13.9}, "ground_state": {"method": "r²SCAN+rVV10", "program": "dft", "energy_above_hull_meV_per_atom": 65, "magnetic_order": "none"}, "notes_on_the_results": {"notes": ["Every transition is moved up by 0.43 eV, which makes the least direct gap 1.64 eV, as in HSE06. That is also its band gap.", "The transition across r²SCAN+rVV10's least direct gap, at Γ, is forbidden or nearly so: its Kane energy 2|p|²/m is under 0.01 eV. The first transition at that point whose mean Kane energy is 1 eV or more lies 0.65 eV higher.", "Direct absorption that is under 1 per μm, but can still matter in a thick piece, begins at the least direct gap of 1.64 eV.", "Up to 9 eV, the mean ε₂, smoothed by 0.1 eV, has peaks of 9.5 at 3.3 eV and 6.4 at 5.7 eV.", "Light of 589 nm lies above the direct gap, so the index there is the real part of a complex one, which we haven't tested and which can change fast with the wavelength. The index rises by 0.2952 from 656 to 486 nm, for an Abbe number of 7.2, which doesn't count, since the crystal absorbs at or near those wavelengths.", "Sunlight (AM1.5G) offers 24.5 mA/cm² above the band gap of 1.64 eV, of which a film 500 nm thick on a mirror, with no reflection at its front, absorbs 11.5. With only the radiative loss of a perfect absorber with that gap, a film's efficiency would be 13.9%.", "The remaining notes are on the crystal's structure and ground state.", "The crystal lies 65 meV per atom above another structure of this formula, one from the Materials Project in space group I-42d."]}, "run_times": {"this_property": ["HSE06 single point with band energies (40 atoms, 2×2×2 k-mesh, bands at 1 k-point): 28 s on 32 vCPUs (Intel Xeon).", "r²SCAN+rVV10 single point with independent-particle optics (40 atoms, 3×3×3 k-mesh, 556 bands, k·p interpolation between the k-points): 84 s on 16 vCPUs (AMD EPYC).", "r²SCAN+rVV10 single point with independent-particle optics (40 atoms, 3×3×3 k-mesh, 1 k-point for the optics, 191 empty bands): 54 s on 16 vCPUs (AMD EPYC).", "Together these used 52 vCPU-minutes."]}}